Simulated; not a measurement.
{"formula": "YInO3", "space_group": "P6_3/mmc", "property": "electronic permittivity and Born charges", "method": {"name": "HSE06 perturbation theory, with the ions held, on the structure from r²SCAN", "program": "dft", "known_error": "In our tests of HSE06 on 19 crystals without moments, the electronic permittivity was typically 2% from the measured one, and at worst 35% too low."}, "notes": ["The indices and the reflectance, at normal incidence, hold well below the gap and above the vibrations, and the polarisability is by Clausius and Mossotti's relation. A single permittivity is a mean over directions, and the single index and the reflectance follow from the mean electronic permittivity. The principal indices are listed lowest first, and the birefringence is their spread.", "Tensors have x along a and y in the plane of a and b, and a Born tensor is that of the atom at its site's listed position, with a row for each direction of the field. An element's sites are numbered in the structure's order.", "The structure's stability wasn't tested in HSE06.", "The remaining notes are on the crystal's structure and ground state.", "The gap in r²SCAN is typically 20 to 30% too narrow, by our tests."], "caution": "The crystal's structure or ground state is in some doubt; see the notes after the results.", "values": {"electronic_permittivity": 3.76, "refractive_index": 1.94, "principal_refractive_indices": [1.931, 1.943, 1.943], "birefringence": 0.012, "reflectance_below_the_gap": 0.102, "electronic_polarisability_Å3_per_formula_unit": 8.08, "electronic_permittivity_tensor": [[3.77, 0, 0], [0, 3.77, 0], [0, 0, 3.73]], "born_charges_e": [{"site": "Y", "mean": 3.79, "tensor": [[4.03, 0, 0], [0, 4.03, 0], [0, 0, 3.31]]}, {"site": "In", "mean": 3.11, "tensor": [[2.95, 0, 0], [0, 2.95, 0], [0, 0, 3.42]]}, {"site": "O1", "mean": -2.17, "tensor": [[-2.35, 0, 0], [0, -2.35, 0], [0, 0, -1.81]]}, {"site": "O2", "mean": -2.37, "tensor": [[-2.32, 0, 0], [0, -2.32, 0], [0, 0, -2.46]]}]}, "structure": {"cell": {"a": 3.639, "c": 12.33}, "sites": [["Y", "2a", 0, 0, 0], ["In", "2c", "1/3", "2/3", 0.25], ["O", "2b", 0, 0, 0.25], ["O", "4f", "1/3", "2/3", 0.0789]], "relaxed_in": "r²SCAN", "starting_structure": "a calculated one from the Alexandria database"}, "ground_state": {"method": "r²SCAN", "program": "dft", "energy_above_hull_meV_per_atom": 26, "magnetic_order": "none"}, "notes_on_the_results": {"notes": ["The remaining notes are on the crystal's structure and ground state.", "Another structure of this formula, a measured one (COD 4031663) in space group P6_3cm, lies 22 meV per atom below the crystal."]}, "run_times": {"this_property": ["HSE06 single point (10 atoms, 50 k-points): 8 s on 16 vCPUs (Intel Xeon).", "HSE06 DFPT permittivity and Born charges with their ground state (10 atoms, 50 k-points, further k-points of its own for the field's response): 26 s on 16 vCPUs (Intel Xeon).", "Together these used 9.1 vCPU-minutes."]}}